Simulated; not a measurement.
{"formula": "HfGeTe4", "space_group": "Cmc2_1", "property": "vacancy", "of": {"defect": "Hf vacancy", "ends_as": "Te on Hf's site beside a vacancy of Te", "charge": 0}, "method": {"name": "r²SCAN+rVV10 supercell, relaxed in a fixed cell", "program": "dft", "known_error": "In 25 pure metals the vacancy's energy was 0.3 eV from the measured one on average and up to 1.1 eV off, and five vacancies other than O's in compounds with a gap were 0.2 to 1.1 eV too low; no alloy or metallic compound was checked, and of magnetic compounds only two oxides, whose O vacancies were 0.3 and 0.9 eV too high."}, "notes": ["It is in a supercell of 60 atoms that repeats every 11.0 Å.", "In the compound the chemical potential of Hf is at most its element's, and wherever it is lower, the vacancy costs less by as much.", "Only the neutral defect was calculated, though in a crystal with a gap a charged one may cost less.", "The values leave out spin–orbit coupling.", "The remaining notes are on the crystal's structure and ground state.", "With spin–orbit coupling a gap in r²SCAN+rVV10 is usually too narrow, so it needn't be nearer the real one than the gap without."], "caution": "Some of these results are doubtful; see the notes after them.", "values": {"formation_energy_with_its_atom_put_in_its_element_eV": 4.3, "element_as": "hcp Hf (space group P6_3/mmc)", "change_of_net_moment_muB": 0.0}, "structure": {"cell": {"a": 3.996, "b": 16.154, "c": 11.028}, "sites": [["Hf", "4a", 0, 0.1531, 0], ["Ge", "4a", 0, 0.2716, 0.1893], ["Te", "4a", 0, 0.1208, 0.7276], ["Te", "4a", 0, 0.2231, 0.4237], ["Te", "4a", 0, 0.3982, 0.6869], ["Te", "4a", 0, 0.4805, 0.4696]], "relaxed_in": "r²SCAN+rVV10", "starting_structure": "a measured one from the Crystallography Open Database"}, "ground_state": {"method": "r²SCAN+rVV10", "program": "dft", "energy_above_hull_meV_per_atom": 0, "magnetic_order": "none"}, "notes_on_the_results": {"notes": ["With no atom moved, it would take 5.05 eV in a run without spin, and perhaps far less with spin. In the unrelaxed cell, electrons or holes crowd the bands, for which our own rough estimate has taken 0.17 eV off. Without such corrections, relaxing gains 0.92 eV.", "Relaxing moves the nearest atoms: 1 Ge by 0.38 Å outwards; 7 Te by between 2.40 Å inwards and 0.22 Å outwards. That counts only the distance from the site, and the whole move is up to 3.29 Å. One Te atom moves into the empty site and leaves its own, so the defect is an antisite beside a vacancy of Te. The distances that shorten by 0.4 Å or more, to under 3.6 Å, are 1 Ge–Te from 5.14 to 2.68 Å, 1 Te–Te from 4.19 to 2.92 Å, 1 Te–Te from 5.79 to 3.07 Å, 1 Te–Te from 4.85 to 3.08 Å and 1 Te–Te from 4.00 to 3.58 Å.", "The crystal's gap in r²SCAN+rVV10 is 0.49 eV, and the vacancy leaves no level deep in it, and no free electrons or holes.", "A learned potential (PET-OMat) gave DFT its first guess. It also pushed the atoms around this vacancy to look for other minima, and the lowest that it reached in that way led DFT to a higher form. Ten further starting structures for DFT had a new bond or two between the vacancy's anions, or one anion moved into the empty site. One of the second kind gave the lowest form. Also relaxed: the same site from a starting structure with an anion in the empty site, 0.05 eV higher (its largest move is Te's 3.04 Å and its shortest new contact is Ge–Te at 2.83 Å); the same site from a pushed guess, 0.30 eV higher (its largest move is Ge's 0.89 Å and its shortest new contact is Te–Te at 2.91 Å); the same site from its first guess, 0.33 eV higher (its largest move is Te's 0.24 Å); the same site from a starting structure with bonded anions, 0.43 eV higher; the same site from a starting structure with an anion in the empty site, 0.59 eV higher; the same site from a starting structure with bonded anions, 0.62 eV higher; the same site from a starting structure with an anion in the empty site, 1.21 eV higher.", "The remaining notes are on the crystal's structure and ground state.", "In r²SCAN+rVV10, a gap as narrow as this crystal's is often half the real one, or less."]}, "run_times": {"this_property": ["The learned potential PET-OMat, relaxations of a supercell with a vacancy (59 atoms, 1 defect position): 49 s on 16 vCPUs (AMD EPYC).", "r²SCAN+rVV10 relaxation in a fixed cell, 13 runs (8 k-points): from 64 s (59 atoms, 7 steps) to 2.8 min (59 atoms, 13 steps) on 16 vCPUs (AMD EPYC), summing to 24 min.", "r²SCAN+rVV10 single point, 27 runs (59 atoms): from 27 s (8 k-points) to 2.1 min (8 k-points, spin-polarised) on 16 vCPUs, summing to 38 min.", "r²SCAN+rVV10 single point, 2 runs (12 atoms): 17 s (40 k-points) and 20 s (120 k-points) on 4 vCPUs (AMD EPYC).", "Together these used 17 vCPU-hours.", "Its runs, timed or not, include those on the perfect crystal, but not any shared ones behind its element's energy."]}}